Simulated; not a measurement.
{"material": "amorphous SiO₂/largely crystalline HfO₂ with an oxide layer of 75% Li and 25% Ga", "family": "dipole layers between amorphous silica and largely crystalline hafnia", "design": {"dopant": "Li", "codopant": "Ga", "share": 25}, "added_cations_1e14_per_cm2": {"Ga": 1.81, "Li": 5.44}, "method": "Learned potentials made this structure. NEP89 quenched the two films, and PET-MAD relaxed them, and then, with every mass set to 25 u, melted the middle of the stack at 5000 K, held it at 3200 K for 4.5 ps, cooled it to 1400 K in 9 ps and then to 100 K, and relaxed it. r²SCAN at 500 eV (PAW, Γ point, dipole correction) then relaxed it for up to 12 steps, towards 0.12 eV/Å. Atoms tagged 0 stayed where the potentials put them, and those tagged 2 moved as one body. The undoped stacks' and crystalline oxides' values were calculated beforehand in the DFT code, with the same PAW files. A threshold shift is the vacuum step of a blank, which is the same stack with a layer of HfO₂, less this stack's.", "check_against_measurements": "This method missed its check: for six elements, differences between mean shifts were 0.32 V off, where 0.25 was allowed and predicting no change gives 0.44. That supports a large change's direction, and not its size. The other quantities are unchecked. No measured shift was compared for Ga. No measured shift was compared for Li.", "limits": "There is no silicon channel, gate metal or fixed charge, and the layer was put at the interface by hand. The potentials have no explicit long-range electrostatics. PET-MAD's energies favour large dipoles more than r²SCAN's do, so it probably exaggerates differences between layers. The slab's free faces can set its gap. The melt's height is fixed by an assumed volume for each oxide, which the added thickness mostly repeats.", "note": "This is one small glass. Its step scatters from glass to glass by 0.6 to 1.2 V, depending on the layer, so only the mean of many is a prediction. A state's shares are as the DFT code divides it among the atoms, and another division would give other shares.", "zero_of_the_shifts": "The blank only adds HfO₂ to HfO₂, which should shift nothing, yet its vacuum step lies 0.26 ± 0.05 V from that of the stack with no layer, for an unknown cause. So the zero of these shifts is unsure by about that much, and those from the blank were mostly more negative than the measured ones.", "threshold_shift_of_all_cells_V": {"mean": -0.715, "standard_error": 0.075, "cells": 126, "mean_from_the_stack_with_no_layer": -0.449}, "r2SCAN": {"vacuum_step_hafnia_less_silica_eV": -1.087, "slab_gap_eV": 4.572, "highest_filled_state_shares": {"O": 0.95, "Si": 0.0, "Hf": 0.05, "Li": 0.0, "Ga": 0.0}, "lowest_empty_state_shares": {"O": 0.4, "Si": 0.0, "Hf": 0.6, "Li": 0.0, "Ga": 0.0}, "threshold_shift_V": 0.111, "largest_force_left_eV_per_angstrom": 0.107, "dopants": {"Ga": {"effective_coordination_number": 3.93, "oxygen_bond_angstrom": 1.824, "share_of_its_oxygens_on_Si": 0.88, "share_of_its_oxygens_on_Hf": 0.12}, "Li": {"effective_coordination_number": 3.12, "oxygen_bond_angstrom": 1.947, "share_of_its_oxygens_on_Si": 0.78, "share_of_its_oxygens_on_Hf": 0.39}}, "Si_O_Si_bridges": 39, "oxygens_on_one_Si": 18, "O_O_bonds": 0}, "structure_from_the_learned_potentials": {"cell_angstrom": [10.5, 10.5, 28.0], "elements": "O O O O O O Si O Si Si Si O O O O O Si Si Si O O O O O O Si Si Si O O O Si O O O O Si O O O O Si O O O O Si Si O O Si Si O O Si O O O O O Si Si Si Si O O O Si O O O Si O O Hf O O Hf O Hf O O O Hf O Hf O O O O Hf O Hf Hf Hf Hf O O O O O O Hf O O O Hf O Hf O O O O Hf O O Hf Hf O O O Hf O O Hf O Hf O O O Hf Hf O O O Hf Hf O O O O Hf O O Li Li Li O O Ga O O Li Ga Li Li O O", "tags": "10111001101101000101001001100010000101111001000010001111001111100101010121112212222122111221211121121122211112112222121221122112211122122111222111111111111111", "positions_angstrom": [[8.117, 2.547, 10.114], [5.072, 6.774, 6.593], [5.541, 6.069, 10.053], [7.62, 4.602, 11.51], [1.587, 6.896, 12.557], [7.881, 7.636, 6.256], [1.552, 8.604, 6.598], [4.72, 9.924, 12.645], [4.253, 5.132, 9.85], [4.148, 9.952, 6.431], [10.132, 2.05, 13.26], [3.35, 8.056, 11.026], [2.979, 3.093, 6.5], [3.054, 5.452, 10.924], [3.766, 5.393, 8.323], [9.77, 1.144, 8.688], [4.413, 2.364, 6.732], [7.49, 10.452, 15.592], [8.202, 1.289, 9.091], [4.684, 3.648, 10.314], [1.189, 4.68, 8.082], [5.832, 3.13, 6.424], [3.974, 0.531, 10.344], [2.469, 7.542, 7.463], [9.342, 5.638, 5.535], [2.211, 6.87, 11.085], [4.889, 3.2, 11.877], [9.357, 4.074, 5.981], [6.7, 7.83, 8.447], [0.802, 9.751, 7.462], [1.169, 6.76, 9.842], [0.252, 5.694, 8.943], [4.373, 0.968, 5.883], [9.897, 6.681, 7.943], [2.63, 5.498, 6.0], [8.002, 7.03, 10.527], [3.447, 0.871, 8.885], [8.678, 2.644, 12.868], [0.685, 9.914, 10.085], [6.261, 2.323, 11.994], [9.39, 6.185, 12.569], [7.42, 2.819, 6.704], [1.883, 1.278, 8.702], [5.903, 8.471, 10.943], [0.444, 3.66, 5.894], [4.423, 2.023, 8.32], [1.805, 4.212, 6.625], [0.62, 0.262, 8.701], [10.229, 1.175, 14.615], [3.784, 10.035, 8.023], [9.432, 7.019, 6.402], [6.34, 7.835, 6.87], [4.989, 4.516, 12.77], [9.771, 5.071, 10.073], [6.517, 7.321, 9.956], [1.399, 2.872, 16.042], [8.34, 2.939, 5.295], [7.462, 1.465, 7.637], [8.411, 0.893, 16.609], [3.61, 2.349, 12.417], [1.285, 3.973, 14.851], [8.751, 5.717, 11.2], [4.622, 8.422, 12.02], [3.541, 6.37, 7.048], [8.438, 3.956, 7.38], [7.652, 0.002, 9.863], [2.795, 9.296, 5.726], [7.726, 2.993, 11.607], [5.598, 9.187, 6.306], [1.934, 10.145, 12.493], [0.24, 7.899, 5.859], [0.56, 10.19, 11.677], [7.726, 3.13, 20.686], [4.168, 3.07, 17.205], [2.425, 6.538, 18.468], [8.725, 6.493, 16.922], [7.725, 10.131, 20.687], [3.887, 1.376, 21.184], [10.01, 9.086, 12.239], [1.221, 6.625, 22.279], [7.769, 1.378, 22.644], [10.253, 6.627, 20.885], [10.252, 3.127, 20.887], [7.985, 3.057, 18.595], [2.516, 4.876, 22.655], [1.222, 3.125, 22.279], [1.211, 1.631, 18.312], [0.371, 9.973, 17.3], [9.012, 1.309, 19.099], [7.769, 4.878, 22.642], [6.476, 3.125, 22.273], [3.622, 1.297, 19.087], [9.139, 4.876, 21.171], [2.592, 3.103, 18.496], [4.325, 5.675, 14.17], [7.685, 10.269, 18.491], [0.075, 1.376, 22.7], [1.314, 4.689, 18.391], [8.657, 8.412, 18.933], [5.329, 1.375, 22.705], [3.408, 6.272, 16.771], [3.331, 10.347, 16.955], [1.222, 10.125, 22.279], [0.075, 4.877, 22.701], [2.475, 6.629, 20.698], [5.78, 6.918, 17.98], [10.217, 5.136, 17.261], [9.034, 4.957, 19.081], [4.93, 1.036, 17.328], [10.252, 10.125, 20.888], [7.835, 9.121, 16.558], [6.711, 4.592, 18.271], [5.0, 10.126, 20.892], [6.476, 6.625, 22.273], [2.516, 1.379, 22.656], [5.328, 8.375, 22.704], [2.179, 10.258, 18.489], [9.139, 1.376, 21.172], [0.708, 3.275, 13.444], [2.474, 3.13, 20.696], [7.726, 6.63, 20.686], [7.574, 6.535, 18.579], [10.227, 8.218, 14.844], [2.517, 8.378, 22.653], [3.888, 8.375, 21.182], [5.799, 9.889, 18.209], [9.786, 8.296, 16.732], [5.329, 4.876, 22.704], [7.768, 8.377, 22.641], [5.625, 5.174, 15.463], [10.412, 1.504, 16.677], [5.005, 5.085, 17.322], [0.074, 8.374, 22.701], [5.0, 3.126, 20.892], [3.144, 8.4, 18.937], [6.476, 10.124, 22.274], [9.14, 8.376, 21.171], [0.653, 7.091, 17.676], [5.974, 0.572, 15.644], [6.54, 1.751, 18.367], [5.0, 6.625, 20.89], [3.887, 4.875, 21.183], [2.474, 10.132, 20.697], [3.738, 4.918, 19.074], [8.437, 9.187, 10.986], [5.864, 10.352, 10.263], [2.309, 3.858, 12.464], [0.318, 5.146, 15.364], [9.397, 3.259, 17.115], [3.402, 0.567, 12.074], [4.738, 7.361, 13.206], [2.669, 4.576, 14.289], [6.126, 0.394, 13.548], [10.476, 7.47, 13.195], [4.733, 8.456, 17.688], [9.573, 9.874, 13.979], [7.812, 10.247, 14.064], [10.479, 1.194, 11.918]]}, "structure_after_r2SCAN": {"cell_angstrom": [10.5, 10.5, 28.0], "elements": "O O O O O O Si O Si Si Si O O O O O Si Si Si O O O O O O Si Si Si O O O Si O O O O Si O O O O Si O O O O Si Si O O Si Si O O Si O O O O O Si Si Si Si O O O Si O O O Si O O Hf O O Hf O Hf O O O Hf O Hf O O O O Hf O Hf Hf Hf Hf O O O O O O Hf O O O Hf O Hf O O O O Hf O O Hf Hf O O O Hf O O Hf O Hf O O O Hf Hf O O O Hf Hf O O O O Hf O O Li Li Li O O Ga O O Li Ga Li Li O O", "tags": "10111001101101000101001001100010000101111001000010001111001111100101010121112212222122111221211121121122211112112222121221122112211122122111222111111111111111", "positions_angstrom": [[8.06, 2.564, 10.078], [5.072, 6.774, 6.593], [5.53, 6.067, 10.06], [7.568, 4.603, 11.477], [1.617, 6.939, 12.563], [7.881, 7.636, 6.256], [1.552, 8.604, 6.598], [4.67, 9.936, 12.595], [4.233, 5.146, 9.853], [4.148, 9.952, 6.431], [10.021, 1.987, 13.175], [3.326, 8.089, 10.955], [2.979, 3.093, 6.5], [3.023, 5.477, 10.906], [3.766, 5.393, 8.323], [9.77, 1.144, 8.688], [4.413, 2.364, 6.732], [7.264, 10.448, 15.364], [8.202, 1.289, 9.091], [4.618, 3.643, 10.281], [1.189, 4.68, 8.082], [5.832, 3.13, 6.424], [3.958, 0.54, 10.345], [2.469, 7.542, 7.463], [9.342, 5.638, 5.535], [2.198, 6.898, 11.069], [4.792, 3.204, 11.849], [9.357, 4.074, 5.981], [6.7, 7.83, 8.447], [0.802, 9.751, 7.462], [1.13, 6.769, 9.851], [0.252, 5.694, 8.943], [4.373, 0.968, 5.883], [9.897, 6.681, 7.943], [2.63, 5.498, 6.0], [7.989, 7.02, 10.522], [3.447, 0.871, 8.885], [8.572, 2.601, 12.816], [0.702, 9.885, 10.058], [6.173, 2.326, 11.951], [9.438, 6.103, 12.502], [7.42, 2.819, 6.704], [1.883, 1.278, 8.702], [5.895, 8.481, 10.925], [0.444, 3.66, 5.894], [4.423, 2.023, 8.32], [1.805, 4.212, 6.625], [0.62, 0.262, 8.701], [10.106, 1.111, 14.523], [3.784, 10.035, 8.023], [9.432, 7.019, 6.402], [6.34, 7.835, 6.87], [4.872, 4.525, 12.72], [9.743, 5.035, 10.028], [6.506, 7.315, 9.953], [1.194, 2.896, 15.984], [8.34, 2.939, 5.295], [7.462, 1.465, 7.637], [8.173, 0.882, 16.391], [3.519, 2.338, 12.371], [1.137, 3.955, 14.74], [8.73, 5.685, 11.157], [4.588, 8.438, 11.972], [3.541, 6.37, 7.048], [8.438, 3.956, 7.38], [7.647, 0.013, 9.877], [2.795, 9.296, 5.726], [7.638, 2.996, 11.565], [5.598, 9.187, 6.306], [1.857, 10.142, 12.491], [0.24, 7.899, 5.859], [0.505, 10.143, 11.64], [7.442, 3.142, 20.445], [3.913, 3.082, 16.972], [2.177, 6.546, 18.221], [8.47, 6.497, 16.705], [7.441, 10.143, 20.446], [3.603, 1.388, 20.942], [9.964, 9.022, 12.173], [0.937, 6.637, 22.038], [7.485, 1.39, 22.403], [9.969, 6.639, 20.644], [9.968, 3.139, 20.646], [7.711, 3.068, 18.362], [2.232, 4.888, 22.414], [0.938, 3.137, 22.038], [0.932, 1.621, 18.193], [0.115, 9.966, 17.171], [8.744, 1.322, 18.848], [7.485, 4.889, 22.401], [6.192, 3.136, 22.032], [3.373, 1.313, 18.838], [8.855, 4.888, 20.93], [2.304, 3.105, 18.234], [4.131, 5.706, 14.081], [7.38, 10.287, 18.262], [-0.209, 1.387, 22.458], [1.044, 4.71, 18.187], [8.389, 8.421, 18.698], [5.045, 1.386, 22.464], [3.164, 6.27, 16.513], [3.034, 10.412, 16.686], [0.938, 10.136, 22.038], [-0.209, 4.888, 22.46], [2.191, 6.641, 20.456], [5.511, 6.923, 17.773], [9.958, 5.141, 17.042], [8.768, 4.964, 18.846], [4.658, 1.06, 17.056], [9.968, 10.137, 20.647], [7.56, 9.123, 16.341], [6.432, 4.603, 18.109], [4.716, 10.137, 20.651], [6.192, 6.636, 22.031], [2.232, 1.391, 22.415], [5.044, 8.386, 22.463], [1.94, 10.264, 18.262], [8.855, 1.388, 20.93], [0.595, 3.206, 13.349], [2.19, 3.142, 20.455], [7.442, 6.641, 20.445], [7.304, 6.542, 18.354], [10.063, 8.207, 14.749], [2.233, 8.39, 22.412], [3.604, 8.387, 20.941], [5.499, 9.916, 17.962], [9.522, 8.308, 16.602], [5.045, 4.887, 22.463], [7.484, 8.389, 22.4], [5.445, 5.145, 15.316], [10.15, 1.5, 16.571], [4.754, 5.07, 17.139], [-0.21, 8.386, 22.46], [4.716, 3.137, 20.651], [2.901, 8.408, 18.686], [6.192, 10.136, 22.032], [8.856, 8.387, 20.93], [0.394, 7.088, 17.479], [5.758, 0.596, 15.388], [6.28, 1.758, 18.096], [4.716, 6.636, 20.649], [3.603, 4.887, 20.942], [2.19, 10.143, 20.456], [3.458, 4.919, 18.837], [8.332, 9.194, 11.055], [5.85, 10.381, 10.268], [2.182, 3.805, 12.375], [0.151, 5.148, 15.17], [9.127, 3.27, 16.887], [3.322, 0.552, 12.056], [4.672, 7.369, 13.143], [2.532, 4.516, 14.18], [6.036, 0.55, 13.338], [10.453, 7.422, 13.162], [4.479, 8.452, 17.435], [9.42, 9.823, 13.872], [7.653, 10.256, 13.847], [10.362, 1.127, 11.839]]}, "run_times": ["melt and quench of 2 cells with the learned potential PET-MAD, 64 runs (158 atoms): 2,067 to 6,569 s each on 4 vCPUs (AMD EPYC, Intel Xeon).", "r²SCAN relaxation, 126 runs (158 atoms): 96 to 869 s each on 16 vCPUs (AMD EPYC, Intel Xeon).", "HSE06 single point, 4 runs (158 atoms): 362 to 880 s each on 16 vCPUs (AMD EPYC, Intel Xeon)."]}